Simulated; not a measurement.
{"formula": "Ba4MgRh2Cu", "space_group": "P-6m2", "property": "Bader charges", "method": {"name": "r²SCAN+rVV10, with Bader's analysis of the density", "program": "our DFT code", "known_error": "In our tests on over 100 crystals, our DFT code's and VASP's mean charges of an element differed by 0.01 e in the median, and by about 0.3 e at most, in perchlorates, where our DFT code's match a calculation with all the electrons."}, "notes": ["Sites are numbered by element in the order of the structure's list, and are given only where an element's atoms differ by 0.05 e or more.", "A Bader charge is not an oxidation state: in a salt it's usually smaller, and in an alloy it also counts how the atoms share the space.", "Our own script averages the atoms' charges, and gives any maximum of the density on a bond between two like atoms of a non-metal or metalloid to those atoms.", "Electrons between the atoms, as in an electride, count as an atom's unless the density has a maximum there."], "caution": "The crystal's structure or ground state is in some doubt; see the notes after the results.", "structure": {"cell": {"a": 4.457, "c": 17.095}, "sites": [["Ba", "2g", 0, 0, 0.3836], ["Ba", "2h", "1/3", "2/3", 0.1313], ["Mg", "1a", 0, 0, 0], ["Rh", "1e", "2/3", "1/3", 0], ["Rh", "1f", "2/3", "1/3", 0.5], ["Cu", "1d", "1/3", "2/3", 0.5]], "relaxed_in": "r²SCAN+rVV10", "starting_structure": "a calculated one from the Open Quantum Materials Database"}, "values": {"mean_charges_e": {"Ba": 0.78, "Mg": 1.11, "Rh": -1.88, "Cu": -0.47}, "charges_of_unlike_sites_e": {"Ba1": 0.89, "Ba2": 0.67, "Rh1": -2.56, "Rh2": -1.19}, "mean_basin_volumes_Å3": {"Ba": 47.2, "Mg": 12.1, "Rh": 36.2, "Cu": 20.8}}, "ground_state": {"method": "r²SCAN+rVV10", "program": "our DFT code", "energy_above_hull_meV_per_atom": 66, "magnetic_order": "none"}, "notes_on_the_results": {"notes": ["The remaining notes are on the crystal's structure and ground state.", "No moments are counted, by the atomic spheres and the net moment, but the run that gives the ground state's energy is spin-polarised, which the real crystal may not be. Its spin density's absolute value adds up to 0.07 μB per atom. Other results here may be for a state without spin."]}, "run_times": {"this_property": ["Our DFT code, r²SCAN+rVV10 single point with Bader charges (8 atoms, 363 k-points, spin-polarised): 4.3 min on 16 vCPUs (AMD EPYC)."]}}